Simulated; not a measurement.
{"material": "amorphous Y₀.₇B₀.₃O₁.₅ on 4H-SiC", "family": "amorphous insulators on GaN and silicon carbide", "design": {"channel": "4H-SiC", "host": "Y", "guest": "B", "share": 0.3, "nitrogen": 0}, "what": "one periodic stack of amorphous Y₀.₇B₀.₃O₁.₅ and 4H-SiC(0001), with two interfaces", "formula": "Y28B12C120H24O72Si120", "method": "Quenched from the melt with the learned potential PET-MAD, and partly relaxed in r²SCAN with the channel's inner planes held. The barriers use this stack's line-up, HSE06 edges for the channel, and dielectric-dependent PBE0 edges for the vibrating glass. The channel is two mirrored halves, whose backs are capped with hydrogen and face each other across a gap.", "check_against_measurements": {"summary": "Barriers for holes were compared with 18 photoemission values from three groups, mostly of simple oxides on GaN. A change of insulator within one group's values was 0.63 eV off, against 1.03 eV for predicting no change, but among the metal oxides alone it was hardly better than predicting no change. Barriers for electrons failed the same check (1.6 eV off, no better than no change), and oxynitrides, the interface's own dipole and the other properties are unchecked.", "properties": {"barrier for holes": {"bar": "missed, with an error in a change of 0.63 eV, where 0.5 was allowed and predicting no change gives 1.03", "least_change_taken_as_resolved": "0.65 eV"}}, "failed": {"barrier for electrons": "an error in a change of 1.63 eV, against a bar of 0.50 and 1.60 for predicting no change"}}, "known_limit": "Against 12 measured cases on GaN and SiC, ten of this method's conduction edges were within about 0.8 eV, as often high as low. MgO's was about 3 eV too low, and that of an oxide of Al and Ti 1.5 eV too high. So a change in the barrier for electrons between insulators was no better than predicting none.", "caveats": ["By our own rule, a cell is partly crystallised if its cations' strongest Bragg peak is over half a perfect crystal's. Glassy ones have 0.15 to 0.4 of it, and some lie between.", "The hybrid's gaps of these glasses can miss those of real films by about 2 eV either way. Silica's is 9.9 eV against a measured 8.9 (Afanas'ev and Stesmans, 2000), and MgO's barriers on GaN are 2.3 eV for holes and 0.1 for electrons, against a measured 1.2 and 2.8 (Supardan and colleagues, 2019)."], "quench_ps": 13.8, "partly_crystallised": false, "strongest_bragg_peak_of_the_cations": 0.226, "barriers_ev": {"electrons": 0.811, "holes": 2.543}, "r2scan_gap_at_one_k_point_ev": 2.261, "largest_force_left_ev_angstrom": 0.325, "structure_from_learned_potential": {"lattice_angstrom": [[9.228, 5.328, 0.0], [-9.228, 5.328, 0.0], [0.0, 0.0, 44.872]], "sites_fractional": [["Si", 0.0007, 0.5054, 0.6119], ["Si", 0.1629, 0.8342, 0.6116], ["Si", 0.002, 0.0065, 0.6115], ["Si", 0.1711, 0.3391, 0.6124], ["Si", 0.3363, 0.6686, 0.6118], ["Si", 0.3346, 0.1694, 0.6129], ["Si", 0.5034, 0.5027, 0.6071], ["Si", 0.6665, 0.8409, 0.6115], ["Si", 0.4984, 0.0071, 0.6113], ["Si", 0.6681, 0.3416, 0.6095], ["Si", 0.8278, 0.6677, 0.6084], ["Si", 0.8391, 0.1732, 0.6125], ["C", 0.1687, 0.6695, 0.5979], ["C", 0.3303, 0.002, 0.5973], ["C", 0.1696, 0.1715, 0.5978], ["C", 0.3355, 0.5032, 0.5967], ["C", 0.4993, 0.8386, 0.5974], ["C", 0.4991, 0.333, 0.5956], ["C", 0.6659, 0.6738, 0.5953], ["C", 0.8348, 0.0052, 0.5973], ["C", 0.6698, 0.1727, 0.5982], ["C", 0.8353, 0.5042, 0.5958], ["C", 0.9973, 0.8358, 0.5972], ["C", 0.0035, 0.3392, 0.5978], ["Si", 0.1672, 0.6672, 0.5553], ["Si", 0.3325, 0.0002, 0.5551], ["Si", 0.1673, 0.1676, 0.5553], ["Si", 0.333, 0.5003, 0.5545], ["Si", 0.4995, 0.8342, 0.5551], ["Si", 0.4991, 0.3321, 0.5541], ["Si", 0.6667, 0.6686, 0.5538], ["Si", 0.8336, 0.0011, 0.5551], ["Si", 0.6675, 0.1677, 0.5552], ["Si", 0.834, 0.5004, 0.5542], ["Si", 0.9997, 0.834, 0.5548], ["Si", 0.0006, 0.3342, 0.5553], ["C", 0.1667, 0.5, 0.5407], ["C", 0.3333, 0.8333, 0.5407], ["C", 0.1667, 1.0, 0.5407], ["C", 0.3333, 0.3333, 0.5407], ["C", 0.5, 0.6667, 0.5407], ["C", 0.5, 0.1667, 0.5407], ["C", 0.6667, 0.5, 0.5407], ["C", 0.8333, 0.8333, 0.5407], ["C", 0.6667, 1.0, 0.5407], ["C", 0.8333, 0.3333, 0.5407], ["C", 0.0, 0.6667, 0.5407], ["C", 0.0, 0.1667, 0.5407], ["Si", 0.1667, 0.5, 0.4985], ["Si", 0.3333, 0.8333, 0.4985], ["Si", 0.1667, 1.0, 0.4985], ["Si", 0.3333, 0.3333, 0.4985], ["Si", 0.5, 0.6667, 0.4985], ["Si", 0.5, 0.1667, 0.4985], ["Si", 0.6667, 0.5, 0.4985], ["Si", 0.8333, 0.8333, 0.4985], ["Si", 0.6667, 1.0, 0.4985], ["Si", 0.8333, 0.3333, 0.4985], ["Si", 0.0, 0.6667, 0.4985], ["Si", 0.0, 0.1667, 0.4985], ["C", 0.1667, 0.6667, 0.4844], ["C", 0.3333, 0.0, 0.4844], ["C", 0.1667, 0.1667, 0.4844], ["C", 0.3333, 0.5, 0.4844], ["C", 0.5, 0.8333, 0.4844], ["C", 0.5, 0.3333, 0.4844], ["C", 0.6667, 0.6667, 0.4844], ["C", 0.8333, 0.0, 0.4844], ["C", 0.6667, 0.1667, 0.4844], ["C", 0.8333, 0.5, 0.4844], ["C", 0.0, 0.8333, 0.4844], ["C", 0.0, 0.3333, 0.4844], ["Si", 0.1667, 0.6667, 0.4424], ["Si", 0.3333, 0.0, 0.4424], ["Si", 0.1667, 0.1667, 0.4424], ["Si", 0.3333, 0.5, 0.4424], ["Si", 0.5, 0.8333, 0.4424], ["Si", 0.5, 0.3333, 0.4424], ["Si", 0.6667, 0.6667, 0.4424], ["Si", 0.8333, 0.0, 0.4424], ["Si", 0.6667, 0.1667, 0.4424], ["Si", 0.8333, 0.5, 0.4424], ["Si", 0.0, 0.8333, 0.4424], ["Si", 0.0, 0.3333, 0.4424], ["C", 1.0, 0.5, 0.4285], ["C", 0.1667, 0.8333, 0.4285], ["C", 0.0, 0.0, 0.4285], ["C", 0.1667, 0.3333, 0.4285], ["C", 0.3333, 0.6667, 0.4285], ["C", 0.3333, 0.1667, 0.4285], ["C", 0.5, 0.5, 0.4285], ["C", 0.6667, 0.8333, 0.4285], ["C", 0.5, 1.0, 0.4285], ["C", 0.6667, 0.3333, 0.4285], ["C", 0.8333, 0.6667, 0.4285], ["C", 0.8333, 0.1667, 0.4285], ["Si", 1.0, 0.5, 0.3863], ["Si", 0.1667, 0.8333, 0.3863], ["Si", 0.0, 0.0, 0.3863], ["Si", 0.1667, 0.3333, 0.3863], ["Si", 0.3333, 0.6667, 0.3863], ["Si", 0.3333, 0.1667, 0.3863], ["Si", 0.5, 0.5, 0.3863], ["Si", 0.6667, 0.8333, 0.3863], ["Si", 0.5, 1.0, 0.3863], ["Si", 0.6667, 0.3333, 0.3863], ["Si", 0.8333, 0.6667, 0.3863], ["Si", 0.8333, 0.1667, 0.3863], ["C", 0.1667, 0.6667, 0.3722], ["C", 0.3333, 0.0, 0.3722], ["C", 0.1667, 0.1667, 0.3722], ["C", 0.3333, 0.5, 0.3722], ["C", 0.5, 0.8333, 0.3722], ["C", 0.5, 0.3333, 0.3722], ["C", 0.6667, 0.6667, 0.3722], ["C", 0.8333, 0.0, 0.3722], ["C", 0.6667, 0.1667, 0.3722], ["C", 0.8333, 0.5, 0.3722], ["C", 0.0, 0.8333, 0.3722], ["C", 0.0, 0.3333, 0.3722], ["H", 0.1667, 0.6667, 0.3484], ["H", 0.3333, 0.0, 0.3484], ["H", 0.1667, 0.1667, 0.3484], ["H", 0.3333, 0.5, 0.3484], ["H", 0.5, 0.8333, 0.3484], ["H", 0.5, 0.3333, 0.3484], ["H", 0.6667, 0.6667, 0.3484], ["H", 0.8333, 0.0, 0.3484], ["H", 0.6667, 0.1667, 0.3484], ["H", 0.8333, 0.5, 0.3484], ["H", 0.0, 0.8333, 0.3484], ["H", 0.0, 0.3333, 0.3484], ["Si", 0.0061, 0.5091, 0.9983], ["Si", 0.1753, 0.8391, 0.0025], ["Si", 0.0035, 0.9962, 0.9988], ["Si", 0.1705, 0.3358, 0.0076], ["Si", 0.3377, 0.6712, 0.9987], ["Si", 0.342, 0.1648, 0.9998], ["Si", 0.5017, 0.5007, 0.9992], ["Si", 0.6709, 0.8383, 0.9979], ["Si", 0.4983, 0.999, 0.9993], ["Si", 0.6706, 0.3378, 0.9983], ["Si", 0.8376, 0.6696, 0.9982], ["Si", 0.8388, 0.1676, 0.9985], ["C", 0.1712, 0.6692, 0.014], ["C", 0.3387, 0.0026, 0.0164], ["C", 0.1713, 0.1672, 0.0125], ["C", 0.3362, 0.5032, 0.0142], ["C", 0.5039, 0.8359, 0.0136], ["C", 0.5034, 0.3347, 0.0136], ["C", 0.6699, 0.6696, 0.0127], ["C", 0.8394, 0.0026, 0.0131], ["C", 0.6702, 0.168, 0.0119], ["C", 0.8369, 0.5028, 0.0133], ["C", 0.0035, 0.8335, 0.0142], ["C", 0.0027, 0.3373, 0.0133], ["Si", 0.1673, 0.6672, 0.056], ["Si", 0.335, 0.0006, 0.057], ["Si", 0.1674, 0.1658, 0.0564], ["Si", 0.3346, 0.5015, 0.0568], ["Si", 0.5007, 0.8341, 0.0555], ["Si", 0.5014, 0.3336, 0.0557], ["Si", 0.6677, 0.6674, 0.0552], ["Si", 0.8336, 0.9997, 0.0554], ["Si", 0.6669, 0.1665, 0.0551], ["Si", 0.8337, 0.5009, 0.0554], ["Si", 0.9995, 0.8327, 0.056], ["Si", 0.9995, 0.3342, 0.0565], ["C", 0.1667, 0.5, 0.07], ["C", 0.3333, 0.8333, 0.07], ["C", 0.1667, 1.0, 0.07], ["C", 0.3333, 0.3333, 0.07], ["C", 0.5, 0.6667, 0.07], ["C", 0.5, 0.1667, 0.07], ["C", 0.6667, 0.5, 0.07], ["C", 0.8333, 0.8333, 0.07], ["C", 0.6667, 1.0, 0.07], ["C", 0.8333, 0.3333, 0.07], ["C", 0.0, 0.6667, 0.07], ["C", 0.0, 0.1667, 0.07], ["Si", 0.1667, 0.5, 0.1122], ["Si", 0.3333, 0.8333, 0.1122], ["Si", 0.1667, 1.0, 0.1122], ["Si", 0.3333, 0.3333, 0.1122], ["Si", 0.5, 0.6667, 0.1122], ["Si", 0.5, 0.1667, 0.1122], ["Si", 0.6667, 0.5, 0.1122], ["Si", 0.8333, 0.8333, 0.1122], ["Si", 0.6667, 1.0, 0.1122], ["Si", 0.8333, 0.3333, 0.1122], ["Si", 0.0, 0.6667, 0.1122], ["Si", 0.0, 0.1667, 0.1122], ["C", 0.1667, 0.6667, 0.1263], ["C", 0.3333, 0.0, 0.1263], ["C", 0.1667, 0.1667, 0.1263], ["C", 0.3333, 0.5, 0.1263], ["C", 0.5, 0.8333, 0.1263], ["C", 0.5, 0.3333, 0.1263], ["C", 0.6667, 0.6667, 0.1263], ["C", 0.8333, 0.0, 0.1263], ["C", 0.6667, 0.1667, 0.1263], ["C", 0.8333, 0.5, 0.1263], ["C", 0.0, 0.8333, 0.1263], ["C", 0.0, 0.3333, 0.1263], ["Si", 0.1667, 0.6667, 0.1683], ["Si", 0.3333, 0.0, 0.1683], ["Si", 0.1667, 0.1667, 0.1683], ["Si", 0.3333, 0.5, 0.1683], ["Si", 0.5, 0.8333, 0.1683], ["Si", 0.5, 0.3333, 0.1683], ["Si", 0.6667, 0.6667, 0.1683], ["Si", 0.8333, 0.0, 0.1683], ["Si", 0.6667, 0.1667, 0.1683], ["Si", 0.8333, 0.5, 0.1683], ["Si", 0.0, 0.8333, 0.1683], ["Si", 0.0, 0.3333, 0.1683], ["C", 1.0, 0.5, 0.1822], ["C", 0.1667, 0.8333, 0.1822], ["C", 0.0, 0.0, 0.1822], ["C", 0.1667, 0.3333, 0.1822], ["C", 0.3333, 0.6667, 0.1822], ["C", 0.3333, 0.1667, 0.1822], ["C", 0.5, 0.5, 0.1822], ["C", 0.6667, 0.8333, 0.1822], ["C", 0.5, 1.0, 0.1822], ["C", 0.6667, 0.3333, 0.1822], ["C", 0.8333, 0.6667, 0.1822], ["C", 0.8333, 0.1667, 0.1822], ["Si", 1.0, 0.5, 0.2244], ["Si", 0.1667, 0.8333, 0.2244], ["Si", 0.0, 0.0, 0.2244], ["Si", 0.1667, 0.3333, 0.2244], ["Si", 0.3333, 0.6667, 0.2244], ["Si", 0.3333, 0.1667, 0.2244], ["Si", 0.5, 0.5, 0.2244], ["Si", 0.6667, 0.8333, 0.2244], ["Si", 0.5, 1.0, 0.2244], ["Si", 0.6667, 0.3333, 0.2244], ["Si", 0.8333, 0.6667, 0.2244], ["Si", 0.8333, 0.1667, 0.2244], ["C", 0.1667, 0.6667, 0.2385], ["C", 0.3333, 0.0, 0.2385], ["C", 0.1667, 0.1667, 0.2385], ["C", 0.3333, 0.5, 0.2385], ["C", 0.5, 0.8333, 0.2385], ["C", 0.5, 0.3333, 0.2385], ["C", 0.6667, 0.6667, 0.2385], ["C", 0.8333, 0.0, 0.2385], ["C", 0.6667, 0.1667, 0.2385], ["C", 0.8333, 0.5, 0.2385], ["C", 0.0, 0.8333, 0.2385], ["C", 0.0, 0.3333, 0.2385], ["H", 0.1667, 0.6667, 0.2623], ["H", 0.3333, 0.0, 0.2623], ["H", 0.1667, 0.1667, 0.2623], ["H", 0.3333, 0.5, 0.2623], ["H", 0.5, 0.8333, 0.2623], ["H", 0.5, 0.3333, 0.2623], ["H", 0.6667, 0.6667, 0.2623], ["H", 0.8333, 0.0, 0.2623], ["H", 0.6667, 0.1667, 0.2623], ["H", 0.8333, 0.5, 0.2623], ["H", 0.0, 0.8333, 0.2623], ["H", 0.0, 0.3333, 0.2623], ["B", 0.8586, 0.6725, 0.8148], ["O", 0.791, 0.6362, 0.6446], ["O", 0.9408, 0.7873, 0.7929], ["O", 0.1414, 0.8269, 0.6477], ["O", 0.8536, 0.6947, 0.8446], ["B", 0.7691, 0.4232, 0.727], ["Y", 0.1739, 0.8687, 0.854], ["O", 0.1998, 0.863, 0.9664], ["O", 0.2161, 0.4448, 0.7086], ["O", 0.2515, 0.3855, 0.842], ["O", 0.6363, 0.135, 0.9068], ["O", 0.3147, 0.6435, 0.8961], ["Y", 0.7443, 0.7969, 0.8721], ["O", 0.4363, 0.7559, 0.8124], ["O", 0.201, 0.8018, 0.7554], ["Y", 0.6433, 0.5139, 0.9315], ["Y", 0.3628, 0.0626, 0.7584], ["O", 0.8826, 0.2193, 0.8991], ["O", 0.4905, 0.364, 0.8987], ["O", 0.4936, 0.3646, 0.8252], ["O", 0.5372, 0.2052, 0.7982], ["O", 0.6519, 0.5081, 0.6879], ["Y", 0.8474, 0.3565, 0.9327], ["Y", 0.7407, 0.1265, 0.7417], ["O", 0.7213, 0.9667, 0.8984], ["Y", 0.5501, 0.1989, 0.6831], ["O", 0.9509, 0.1811, 0.7139], ["O", 0.663, 0.3706, 0.6463], ["O", 0.3452, 0.1339, 0.9645], ["O", 0.3495, 0.6619, 0.6484], ["O", 0.9128, 0.8473, 0.6975], ["B", 0.5429, 0.7565, 0.8296], ["Y", 0.4346, 0.7345, 0.7588], ["Y", 0.0185, 0.3584, 0.6801], ["O", 0.9227, 0.3457, 0.7639], ["Y", 0.4567, 0.152, 0.8886], ["O", 0.7583, 0.9246, 0.7521], ["Y", 0.2073, 0.5452, 0.8251], ["O", 0.3107, 0.9866, 0.9216], ["O", 0.8566, 0.1798, 0.6489], ["B", 0.132, 0.084, 0.8893], ["O", 0.8064, 0.5527, 0.7416], ["B", 0.8927, 0.2985, 0.7934], ["O", 0.5981, 0.6688, 0.9063], ["O", 0.3384, 0.7752, 0.7176], ["B", 0.7423, 0.1078, 0.8991], ["O", 0.8472, 0.6757, 0.9616], ["O", 0.4019, 0.9808, 0.8517], ["B", 0.6557, 0.5051, 0.6566], ["B", 0.2202, 0.784, 0.7256], ["B", 0.1819, 0.623, 0.888], ["O", 0.4653, 0.9877, 0.9628], ["Y", 0.8756, 0.4852, 0.8558], ["O", 0.6444, 0.0573, 0.6985], ["Y", 0.8384, 0.9979, 0.6796], ["O", 0.7977, 0.5375, 0.8033], ["O", 0.958, 0.3971, 0.8154], ["O", 0.0093, 0.5158, 0.9623], ["O", 0.3407, 0.1669, 0.6496], ["O", 0.8622, 0.1834, 0.9623], ["B", 0.0596, 0.9156, 0.8053], ["O", 0.3454, 0.6716, 0.9632], ["Y", 0.0176, 0.5982, 0.7764], ["Y", 0.9344, 0.073, 0.9293], ["Y", 0.1453, 0.3308, 0.7507], ["O", 0.6641, 0.8518, 0.6479], ["Y", 0.4803, 0.8521, 0.6782], ["O", 0.5152, 0.9776, 0.7671], ["Y", 0.162, 0.9873, 0.6796], ["O", 0.4891, 0.494, 0.9639], ["O", 0.139, 0.7259, 0.8927], ["O", 0.2146, 0.5451, 0.7747], ["Y", 0.9304, 0.6376, 0.6811], ["O", 0.1235, 0.7767, 0.7053], ["O", 0.642, 0.2969, 0.7348], ["O", 0.8601, 0.4204, 0.7052], ["O", 0.1851, 0.3565, 0.6487], ["O", 0.3526, 0.0817, 0.7101], ["O", 0.0108, 0.9371, 0.8957], ["O", 0.2007, 0.9799, 0.798], ["Y", 0.3766, 0.4673, 0.8826], ["O", 0.0082, 0.0158, 0.6479], ["Y", 0.5575, 0.022, 0.8169], ["O", 0.9934, 0.511, 0.6484], ["Y", 0.3923, 0.5155, 0.6793], ["O", 0.4959, 0.0211, 0.6475], ["O", 0.6461, 0.2756, 0.8467], ["Y", 0.0437, 0.7847, 0.9308], ["O", 0.0589, 0.1862, 0.7885], ["O", 0.7871, 0.1546, 0.7975], ["O", 0.0888, 0.506, 0.8711], ["O", 0.5271, 0.5002, 0.6435], ["O", 0.6762, 0.8581, 0.962], ["B", 0.3385, 0.0041, 0.9522], ["Y", 0.57, 0.4266, 0.7752], ["O", 0.0192, 0.9752, 0.8274], ["Y", 0.4985, 0.801, 0.9305], ["O", 0.5284, 0.6527, 0.8485], ["Y", 0.8596, 0.9919, 0.7951], ["O", 0.5459, 0.7153, 0.7047], ["O", 0.0962, 0.6822, 0.823], ["O", 0.8362, 0.5216, 0.9039], ["O", 0.1417, 0.1965, 0.9045], ["O", 0.5597, 0.6147, 0.7642], ["O", 0.2313, 0.0991, 0.8676], ["B", 0.5608, 0.2848, 0.8248], ["O", 0.0131, 0.9876, 0.9628], ["Y", 0.241, 0.212, 0.8169], ["Y", 0.7259, 0.7213, 0.7284], ["O", 0.6788, 0.8873, 0.8298], ["O", 0.6772, 0.35, 0.9618], ["O", 0.337, 0.2716, 0.7669]]}, "structure_after_r2scan": {"lattice_angstrom": [[9.228, 5.328, 0.0], [-9.228, 5.328, 0.0], [0.0, 0.0, 44.872]], "sites_fractional": [["Si", 0.9977, 0.4996, 0.6117], ["Si", 0.1602, 0.8294, 0.611], ["Si", 0.9987, 0.001, 0.6114], ["Si", 0.1668, 0.3337, 0.6117], ["Si", 0.3322, 0.6637, 0.6114], ["Si", 0.3314, 0.1645, 0.613], ["Si", 0.5008, 0.4982, 0.6072], ["Si", 0.6621, 0.8349, 0.6113], ["Si", 0.4947, 0.0014, 0.6113], ["Si", 0.665, 0.3365, 0.6095], ["Si", 0.8253, 0.6629, 0.6085], ["Si", 0.8347, 0.1663, 0.6122], ["C", 0.1654, 0.6648, 0.5977], ["C", 0.3281, 0.9982, 0.5973], ["C", 0.1664, 0.1668, 0.5979], ["C", 0.333, 0.4988, 0.5967], ["C", 0.4961, 0.8342, 0.5974], ["C", 0.4964, 0.3291, 0.5958], ["C", 0.6635, 0.6693, 0.5955], ["C", 0.8315, 0.9996, 0.5973], ["C", 0.6665, 0.1679, 0.5984], ["C", 0.8328, 0.4998, 0.596], ["C", 0.9946, 0.8316, 0.5971], ["C", 0.9994, 0.3336, 0.5976], ["Si", 0.1667, 0.6663, 0.5551], ["Si", 0.3321, 0.9997, 0.5551], ["Si", 0.1669, 0.1667, 0.5553], ["Si", 0.3329, 0.4996, 0.5545], ["Si", 0.499, 0.8334, 0.555], ["Si", 0.4985, 0.3314, 0.5542], ["Si", 0.6664, 0.668, 0.554], ["Si", 0.8331, 1.0, 0.5551], ["Si", 0.6669, 0.167, 0.5552], ["Si", 0.8337, 0.4997, 0.5543], ["Si", 0.9989, 0.8331, 0.5548], ["Si", 0.9999, 0.3332, 0.5552], ["C", 0.1667, 0.5, 0.5407], ["C", 0.3333, 0.8333, 0.5407], ["C", 0.1667, 1.0, 0.5407], ["C", 0.3333, 0.3333, 0.5407], ["C", 0.5, 0.6667, 0.5407], ["C", 0.5, 0.1667, 0.5407], ["C", 0.6667, 0.5, 0.5407], ["C", 0.8333, 0.8333, 0.5407], ["C", 0.6667, 1.0, 0.5407], ["C", 0.8333, 0.3333, 0.5407], ["C", 0.0, 0.6667, 0.5407], ["C", 0.0, 0.1667, 0.5407], ["Si", 0.1667, 0.5, 0.4985], ["Si", 0.3333, 0.8333, 0.4985], ["Si", 0.1667, 1.0, 0.4985], ["Si", 0.3333, 0.3333, 0.4985], ["Si", 0.5, 0.6667, 0.4985], ["Si", 0.5, 0.1667, 0.4985], ["Si", 0.6667, 0.5, 0.4985], ["Si", 0.8333, 0.8333, 0.4985], ["Si", 0.6667, 1.0, 0.4985], ["Si", 0.8333, 0.3333, 0.4985], ["Si", 0.0, 0.6667, 0.4985], ["Si", 0.0, 0.1667, 0.4985], ["C", 0.1667, 0.6667, 0.4844], ["C", 0.3333, 0.0, 0.4844], ["C", 0.1667, 0.1667, 0.4844], ["C", 0.3333, 0.5, 0.4844], ["C", 0.5, 0.8333, 0.4844], ["C", 0.5, 0.3333, 0.4844], ["C", 0.6667, 0.6667, 0.4844], ["C", 0.8333, 0.0, 0.4844], ["C", 0.6667, 0.1667, 0.4844], ["C", 0.8333, 0.5, 0.4844], ["C", 0.0, 0.8333, 0.4844], ["C", 0.0, 0.3333, 0.4844], ["Si", 0.1667, 0.6667, 0.4424], ["Si", 0.3333, 0.0, 0.4424], ["Si", 0.1667, 0.1667, 0.4424], ["Si", 0.3333, 0.5, 0.4424], ["Si", 0.5, 0.8333, 0.4424], ["Si", 0.5, 0.3333, 0.4424], ["Si", 0.6667, 0.6667, 0.4424], ["Si", 0.8333, 0.0, 0.4424], ["Si", 0.6667, 0.1667, 0.4424], ["Si", 0.8333, 0.5, 0.4424], ["Si", 0.0, 0.8333, 0.4424], ["Si", 0.0, 0.3333, 0.4424], ["C", 1.0, 0.5, 0.4285], ["C", 0.1667, 0.8333, 0.4285], ["C", 0.0, 0.0, 0.4285], ["C", 0.1667, 0.3333, 0.4285], ["C", 0.3333, 0.6667, 0.4285], ["C", 0.3333, 0.1667, 0.4285], ["C", 0.5, 0.5, 0.4285], ["C", 0.6667, 0.8333, 0.4285], ["C", 0.5, 1.0, 0.4285], ["C", 0.6667, 0.3333, 0.4285], ["C", 0.8333, 0.6667, 0.4285], ["C", 0.8333, 0.1667, 0.4285], ["Si", 1.0, 0.5, 0.3863], ["Si", 0.1667, 0.8333, 0.3863], ["Si", 0.0, 0.0, 0.3863], ["Si", 0.1667, 0.3333, 0.3863], ["Si", 0.3333, 0.6667, 0.3863], ["Si", 0.3333, 0.1667, 0.3863], ["Si", 0.5, 0.5, 0.3863], ["Si", 0.6667, 0.8333, 0.3863], ["Si", 0.5, 1.0, 0.3863], ["Si", 0.6667, 0.3333, 0.3863], ["Si", 0.8333, 0.6667, 0.3863], ["Si", 0.8333, 0.1667, 0.3863], ["C", 0.1667, 0.6667, 0.3722], ["C", 0.3333, 0.0, 0.3722], ["C", 0.1667, 0.1667, 0.3722], ["C", 0.3333, 0.5, 0.3722], ["C", 0.5, 0.8333, 0.3722], ["C", 0.5, 0.3333, 0.3722], ["C", 0.6667, 0.6667, 0.3722], ["C", 0.8333, 0.0, 0.3722], ["C", 0.6667, 0.1667, 0.3722], ["C", 0.8333, 0.5, 0.3722], ["C", 0.0, 0.8333, 0.3722], ["C", 0.0, 0.3333, 0.3722], ["H", 0.1667, 0.6667, 0.3484], ["H", 0.3333, 0.0, 0.3484], ["H", 0.1667, 0.1667, 0.3484], ["H", 0.3333, 0.5, 0.3484], ["H", 0.5, 0.8333, 0.3484], ["H", 0.5, 0.3333, 0.3484], ["H", 0.6667, 0.6667, 0.3484], ["H", 0.8333, 0.0, 0.3484], ["H", 0.6667, 0.1667, 0.3484], ["H", 0.8333, 0.5, 0.3484], ["H", 0.0, 0.8333, 0.3484], ["H", 0.0, 0.3333, 0.3484], ["Si", 0.0038, 0.5055, 0.9984], ["Si", 0.1716, 0.8374, 0.0029], ["Si", 0.0033, 0.9972, 0.0006], ["Si", 0.1695, 0.3341, 0.0075], ["Si", 0.3344, 0.6693, 0.9982], ["Si", 0.3375, 0.1616, 0.9994], ["Si", 0.5036, 0.5043, 0.9976], ["Si", 0.6704, 0.8364, 0.9985], ["Si", 0.4945, 0.9974, 0.9992], ["Si", 0.6695, 0.3337, 0.9986], ["Si", 0.8377, 0.6679, 0.9978], ["Si", 0.8367, 0.1644, 0.0003], ["C", 0.1688, 0.667, 0.0139], ["C", 0.336, 0.0013, 0.0166], ["C", 0.171, 0.1672, 0.0136], ["C", 0.3365, 0.5023, 0.0132], ["C", 0.5022, 0.834, 0.013], ["C", 0.5018, 0.335, 0.012], ["C", 0.6701, 0.6687, 0.0125], ["C", 0.8365, 0.9998, 0.0142], ["C", 0.6678, 0.1653, 0.0125], ["C", 0.8355, 0.5004, 0.0131], ["C", 0.001, 0.8314, 0.0146], ["C", 0.002, 0.336, 0.0135], ["Si", 0.1669, 0.6667, 0.0559], ["Si", 0.3344, 0.0004, 0.057], ["Si", 0.1677, 0.1662, 0.0567], ["Si", 0.3347, 0.5011, 0.0564], ["Si", 0.5003, 0.8338, 0.0553], ["Si", 0.5008, 0.3338, 0.055], ["Si", 0.6678, 0.6669, 0.0551], ["Si", 0.8328, 0.9989, 0.0559], ["Si", 0.6661, 0.1657, 0.0553], ["Si", 0.8338, 0.5007, 0.0553], ["Si", 0.9989, 0.8319, 0.0562], ["Si", 0.9997, 0.3342, 0.0566], ["C", 0.1667, 0.5, 0.07], ["C", 0.3333, 0.8333, 0.07], ["C", 0.1667, 1.0, 0.07], ["C", 0.3333, 0.3333, 0.07], ["C", 0.5, 0.6667, 0.07], ["C", 0.5, 0.1667, 0.07], ["C", 0.6667, 0.5, 0.07], ["C", 0.8333, 0.8333, 0.07], ["C", 0.6667, 1.0, 0.07], ["C", 0.8333, 0.3333, 0.07], ["C", 0.0, 0.6667, 0.07], ["C", 0.0, 0.1667, 0.07], ["Si", 0.1667, 0.5, 0.1122], ["Si", 0.3333, 0.8333, 0.1122], ["Si", 0.1667, 1.0, 0.1122], ["Si", 0.3333, 0.3333, 0.1122], ["Si", 0.5, 0.6667, 0.1122], ["Si", 0.5, 0.1667, 0.1122], ["Si", 0.6667, 0.5, 0.1122], ["Si", 0.8333, 0.8333, 0.1122], ["Si", 0.6667, 1.0, 0.1122], ["Si", 0.8333, 0.3333, 0.1122], ["Si", 0.0, 0.6667, 0.1122], ["Si", 0.0, 0.1667, 0.1122], ["C", 0.1667, 0.6667, 0.1263], ["C", 0.3333, 0.0, 0.1263], ["C", 0.1667, 0.1667, 0.1263], ["C", 0.3333, 0.5, 0.1263], ["C", 0.5, 0.8333, 0.1263], ["C", 0.5, 0.3333, 0.1263], ["C", 0.6667, 0.6667, 0.1263], ["C", 0.8333, 0.0, 0.1263], ["C", 0.6667, 0.1667, 0.1263], ["C", 0.8333, 0.5, 0.1263], ["C", 0.0, 0.8333, 0.1263], ["C", 0.0, 0.3333, 0.1263], ["Si", 0.1667, 0.6667, 0.1683], ["Si", 0.3333, 0.0, 0.1683], ["Si", 0.1667, 0.1667, 0.1683], ["Si", 0.3333, 0.5, 0.1683], ["Si", 0.5, 0.8333, 0.1683], ["Si", 0.5, 0.3333, 0.1683], ["Si", 0.6667, 0.6667, 0.1683], ["Si", 0.8333, 0.0, 0.1683], ["Si", 0.6667, 0.1667, 0.1683], ["Si", 0.8333, 0.5, 0.1683], ["Si", 0.0, 0.8333, 0.1683], ["Si", 0.0, 0.3333, 0.1683], ["C", 1.0, 0.5, 0.1822], ["C", 0.1667, 0.8333, 0.1822], ["C", 0.0, 0.0, 0.1822], ["C", 0.1667, 0.3333, 0.1822], ["C", 0.3333, 0.6667, 0.1822], ["C", 0.3333, 0.1667, 0.1822], ["C", 0.5, 0.5, 0.1822], ["C", 0.6667, 0.8333, 0.1822], ["C", 0.5, 1.0, 0.1822], ["C", 0.6667, 0.3333, 0.1822], ["C", 0.8333, 0.6667, 0.1822], ["C", 0.8333, 0.1667, 0.1822], ["Si", 1.0, 0.5, 0.2244], ["Si", 0.1667, 0.8333, 0.2244], ["Si", 0.0, 0.0, 0.2244], ["Si", 0.1667, 0.3333, 0.2244], ["Si", 0.3333, 0.6667, 0.2244], ["Si", 0.3333, 0.1667, 0.2244], ["Si", 0.5, 0.5, 0.2244], ["Si", 0.6667, 0.8333, 0.2244], ["Si", 0.5, 1.0, 0.2244], ["Si", 0.6667, 0.3333, 0.2244], ["Si", 0.8333, 0.6667, 0.2244], ["Si", 0.8333, 0.1667, 0.2244], ["C", 0.1667, 0.6667, 0.2385], ["C", 0.3333, 0.0, 0.2385], ["C", 0.1667, 0.1667, 0.2385], ["C", 0.3333, 0.5, 0.2385], ["C", 0.5, 0.8333, 0.2385], ["C", 0.5, 0.3333, 0.2385], ["C", 0.6667, 0.6667, 0.2385], ["C", 0.8333, 0.0, 0.2385], ["C", 0.6667, 0.1667, 0.2385], ["C", 0.8333, 0.5, 0.2385], ["C", 0.0, 0.8333, 0.2385], ["C", 0.0, 0.3333, 0.2385], ["H", 0.1667, 0.6667, 0.2623], ["H", 0.3333, 0.0, 0.2623], ["H", 0.1667, 0.1667, 0.2623], ["H", 0.3333, 0.5, 0.2623], ["H", 0.5, 0.8333, 0.2623], ["H", 0.5, 0.3333, 0.2623], ["H", 0.6667, 0.6667, 0.2623], ["H", 0.8333, 0.0, 0.2623], ["H", 0.6667, 0.1667, 0.2623], ["H", 0.8333, 0.5, 0.2623], ["H", 0.0, 0.8333, 0.2623], ["H", 0.0, 0.3333, 0.2623], ["B", 0.8375, 0.6206, 0.8154], ["O", 0.7877, 0.6291, 0.6449], ["O", 0.9184, 0.7416, 0.7951], ["O", 0.1389, 0.8195, 0.647], ["O", 0.8403, 0.6369, 0.8453], ["B", 0.7652, 0.4054, 0.7267], ["Y", 0.1711, 0.8164, 0.8568], ["O", 0.1904, 0.8559, 0.9668], ["O", 0.202, 0.4141, 0.7084], ["O", 0.2552, 0.3611, 0.839], ["O", 0.6263, 0.1135, 0.9074], ["O", 0.3288, 0.5767, 0.8916], ["Y", 0.7806, 0.7942, 0.8686], ["O", 0.4403, 0.7213, 0.812], ["O", 0.1751, 0.7786, 0.7538], ["Y", 0.6517, 0.4915, 0.9309], ["Y", 0.3372, 0.0245, 0.7599], ["O", 0.8657, 0.1817, 0.9004], ["O", 0.4978, 0.335, 0.8991], ["O", 0.4789, 0.3232, 0.8305], ["O", 0.5145, 0.1697, 0.7995], ["O", 0.6493, 0.4994, 0.6882], ["Y", 0.8379, 0.3223, 0.9334], ["Y", 0.7254, 0.1041, 0.7414], ["O", 0.6933, 0.9283, 0.8981], ["Y", 0.5403, 0.1852, 0.6827], ["O", 0.9348, 0.1559, 0.7143], ["O", 0.6583, 0.3629, 0.6465], ["O", 0.3329, 0.1268, 0.964], ["O", 0.3407, 0.653, 0.6481], ["O", 0.904, 0.829, 0.6975], ["B", 0.5594, 0.7364, 0.8267], ["Y", 0.4375, 0.7109, 0.7568], ["Y", 0.0047, 0.3363, 0.6796], ["O", 0.9158, 0.3218, 0.7635], ["Y", 0.4406, 0.1139, 0.889], ["O", 0.7234, 0.8849, 0.7515], ["Y", 0.2029, 0.5145, 0.8232], ["O", 0.2964, 0.9684, 0.922], ["O", 0.8477, 0.1651, 0.6488], ["B", 0.096, 0.9974, 0.887], ["O", 0.8171, 0.5413, 0.7393], ["B", 0.8838, 0.2689, 0.7927], ["O", 0.6278, 0.6443, 0.901], ["O", 0.325, 0.749, 0.7188], ["B", 0.7228, 0.0728, 0.8995], ["O", 0.8475, 0.6664, 0.9611], ["O", 0.3969, 0.9433, 0.8523], ["B", 0.6512, 0.4971, 0.6566], ["B", 0.2065, 0.7608, 0.7247], ["B", 0.2003, 0.5762, 0.8871], ["O", 0.4572, 0.9877, 0.9636], ["Y", 0.8689, 0.4376, 0.8563], ["O", 0.6295, 0.0411, 0.6987], ["Y", 0.8287, 0.9773, 0.679], ["O", 0.7783, 0.4895, 0.8022], ["O", 0.9525, 0.3598, 0.8155], ["O", 0.0045, 0.5083, 0.9617], ["O", 0.3361, 0.1598, 0.65], ["O", 0.8578, 0.1719, 0.9641], ["B", 0.0295, 0.87, 0.809], ["O", 0.3361, 0.6639, 0.9626], ["Y", 0.0096, 0.5725, 0.7757], ["Y", 0.8866, 0.0209, 0.9345], ["Y", 0.1323, 0.3052, 0.7506], ["O", 0.6543, 0.8408, 0.6478], ["Y", 0.4657, 0.8375, 0.6785], ["O", 0.4953, 0.9472, 0.7676], ["Y", 0.1549, 0.9725, 0.6791], ["O", 0.506, 0.5207, 0.9613], ["O", 0.185, 0.691, 0.8968], ["O", 0.2067, 0.5224, 0.7733], ["Y", 0.9225, 0.6172, 0.6809], ["O", 0.1213, 0.7585, 0.7024], ["O", 0.6371, 0.2858, 0.7364], ["O", 0.8432, 0.3906, 0.7037], ["O", 0.1768, 0.3474, 0.6482], ["O", 0.3442, 0.0628, 0.7109], ["O", 0.0106, 0.8407, 0.8901], ["O", 0.1709, 0.9371, 0.8018], ["Y", 0.436, 0.4532, 0.8705], ["O", 0.0027, 0.0055, 0.6481], ["Y", 0.5475, 0.991, 0.817], ["O", 0.989, 0.4981, 0.6484], ["Y", 0.3745, 0.4986, 0.6775], ["O", 0.4892, 0.0102, 0.6477], ["O", 0.6408, 0.235, 0.8461], ["Y", 0.0495, 0.7171, 0.9313], ["O", 0.0447, 0.1498, 0.7875], ["O", 0.7741, 0.126, 0.7953], ["O", 0.0909, 0.4764, 0.8694], ["O", 0.5236, 0.4945, 0.6439], ["O", 0.6789, 0.8493, 0.9618], ["B", 0.3265, 0.9928, 0.9527], ["Y", 0.5538, 0.3892, 0.7757], ["O", 0.9776, 0.9291, 0.8292], ["Y", 0.4987, 0.7216, 0.9297], ["O", 0.577, 0.6333, 0.8399], ["Y", 0.8439, 0.9608, 0.7925], ["O", 0.5312, 0.6957, 0.7039], ["O", 0.0896, 0.6468, 0.8222], ["O", 0.8503, 0.4964, 0.9046], ["O", 0.0493, 0.0774, 0.8997], ["O", 0.5441, 0.5723, 0.761], ["O", 0.2122, 0.0479, 0.8667], ["B", 0.5485, 0.2464, 0.8265], ["O", 0.0152, 0.9964, 0.9652], ["Y", 0.2183, 0.1687, 0.8184], ["Y", 0.7098, 0.6869, 0.7256], ["O", 0.6795, 0.8776, 0.8296], ["O", 0.6769, 0.3376, 0.962], ["O", 0.3212, 0.2325, 0.7696]]}, "definitions": "The barrier for holes is the channel's valence edge less the insulator's, and that for electrons is the insulator's conduction edge less the channel's. By our own rule, the glass's valence edge passes over one filled level for every 20 anions, which in oxides usually puts it 0.2 to 0.7 eV under the highest, and with nitrogen can put it further. Its conduction edge passes over up to as many empty levels that are spread over fewer than ten atoms.", "run_times": ["r²SCAN and HSE06 on the channel's crystal (8 atoms): 8 s on 16 vCPUs (Intel Xeon).", "melt, quench and vibrations of the glass with PET-MAD, 6 runs (100 atoms): 1,463 to 1,581 s each on 4 vCPUs (AMD EPYC).", "r²SCAN relaxation of the glass in the DFT code, 6 runs (100 atoms): 143 to 268 s each on 16 vCPUs (AMD EPYC).", "levels of the glass in the DFT code, once with HSE06 and twice with dielectric-dependent PBE0, 6 runs (100 atoms): 179 to 656 s each on 16 vCPUs (AMD EPYC, Intel Xeon).", "melt and quench of the insulator on the channel with PET-MAD, 10 runs (280 atoms): 1,084 to 1,749 s each on 16 vCPUs (AMD EPYC, Intel Xeon).", "r²SCAN relaxation of the stack in the DFT code, 10 runs (376 atoms): 214 to 684 s each on 16 vCPUs (AMD EPYC, Intel Xeon)."]}